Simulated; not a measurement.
{"formula": "C8H8O14P2Sn4", "space_group": "P2_1/c", "property": "spin–orbit splittings at the band edges", "method": {"name": "r²SCAN with spin–orbit coupling", "program": "dft", "known_error": "In our tests on 11 semiconductors with no atom heavier than tellurium, r²SCAN's split-off energies were typically 5% under the measured ones (in Carrier and Wei, arXiv:cond-mat/0403409), while its gaps are usually too narrow, and its spin splittings have had only one test against measurement (Sakano et al., arXiv:1205.3005)."}, "notes": ["The bands, and so the gap, were made self-consistent with spin–orbit coupling, with no atom moved.", "The crystal has an inversion, which with time reversal keeps every level twofold, so no band's spins are split.", "Coordinates of k are in the reciprocal axes of the conventional cell.", "The remaining notes are on the crystal's structure and ground state.", "The gap in r²SCAN+rVV10 is typically 20 to 30% too narrow, by our tests."], "values": {"r²SCAN_gap_without_the_coupling_eV": 2.77, "r²SCAN_gap_with_the_coupling_eV": 2.77, "valence_top_at": "near k = (0.21, 0, 0.17)", "conduction_bottom_at": "zone-boundary point k = (0.5, 0.5, −0.5)", "valence_spin_splitting_meV": 0, "valence_spin_splitting_coefficient_α_eV_Å": 0, "conduction_spin_splitting_meV": 0, "conduction_spin_splitting_coefficient_α_eV_Å": 0}, "structure": {"cell": {"a": 4.753, "b": 22.906, "c": 8.036, "beta": 93.35}, "sites": [["Sn", "4e", 0.0107, 0.0879, 0.3557], ["Sn", "4e", 0.1652, 0.5887, 0.6833], ["H", "4e", 0.177, 0.2273, 0.021], ["H", "4e", 0.2233, 0.2304, 0.2393], ["H", "4e", 0.3098, 0.7345, 0.9921], ["H", "4e", 0.314, 0.7205, 0.7777], ["C", "4e", 0.3354, 0.2259, 0.1252], ["C", "4e", 0.4153, 0.5044, 0.4167], ["C", "4e", 0.4203, 0.1672, 0.5612], ["C", "4e", 0.4494, 0.7253, 0.8912], ["P", "4e", 0.4899, 0.1545, 0.1224], ["O", "4e", 0.1873, 0.1685, 0.4762], ["O", "4e", 0.2085, 0.5382, 0.4181], ["O", "4e", 0.264, 0.1082, 0.1519], ["O", "4e", 0.268, 0.653, 0.2436], ["O", "4e", 0.4099, 0.6478, 0.5554], ["O", "4e", 0.4522, 0.62, 0.9039], ["O", "4e", 0.4915, 0.0231, 0.7918]], "relaxed_in": "r²SCAN+rVV10", "starting_structure": "a measured one from the Crystallography Open Database"}, "ground_state": {"method": "r²SCAN+rVV10", "program": "dft", "energy_above_hull_meV_per_atom": 174, "magnetic_order": "none"}, "notes_on_the_results": {"notes": ["Without the coupling, neither edge is a threefold level that lies clear of the other bands, so no split-off energy is given."]}, "run_times": {"this_property": ["r²SCAN single point, 2 runs (72 atoms): 11 s (15 k-points) and 68 s (48 k-points) on 16 vCPUs (AMD EPYC).", "r²SCAN single point with band energies, 3 runs (72 atoms, 15 k-points): from 23 s (bands at 22 k-points) to 58 s (bands at 34 k-points) on 16 vCPUs (AMD EPYC), summing to 2.0 min.", "r²SCAN+SOC single point with band energies (72 atoms, 15 k-points, with a search for the band edges over many further k-points): 64 s on 16 vCPUs (AMD EPYC).", "Together these used 71 vCPU-minutes."]}}